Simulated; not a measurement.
{"formula": "RbPbMnBr5", "space_group": "C2/c", "property": "magnetocrystalline anisotropy and orbital moments", "method": {"name": "r²SCAN with spin–orbit coupling, in the projected form, by second variation", "program": "dft", "known_error": "On insulators with first-row d³ or high-spin d⁵ ions in our tests, it missed the measured anisotropy by up to 0.35 meV per magnetic atom. On eight of those in the DFT code, second variation missed by up to 0.13 meV, which was half of that crystal's measured value, and gave the wrong sign for one with a tiny anisotropy. r²SCAN has no unique form for spins that can tilt. On 60 random magnets with small cells, in the DFT code but with older PAW data and coarser k-meshes, the spin–orbit part in its multicollinear form, which we trust less, differed from the projected form's by a median of 21%, and had the other sign for 6. In the projected form, second variation came within 10% of self-consistent runs for 56 of the 58 of those that had both."}, "notes": ["Spin–orbit coupling is added to the collinear state by second variation. In r²SCAN the spin moments within atomic spheres are Mn ±4.37 μB. This calculation leaves out the U, so its moments and gap differ from the ground state's. Without spin–orbit coupling, and on a rough k-mesh, the gap is about 3.4 eV.", "With so heavy an element, second variation can be a third off a self-consistent result.", "The anisotropy is for 0 K, and includes the dipolar energy. We haven't tested the orbital moments against measurements.", "The remaining notes are on the crystal's structure and ground state.", "In our tests on five chlorides and bromides, the gap in r²SCAN with a U was up to 1.5 eV too narrow.", "With spin–orbit coupling a gap in r²SCAN+U+rVV10 is usually too narrow, so it needn't be nearer the real one than the gap without.", "r²SCAN+U+rVV10 can choose the wrong magnetic order, or give one to a crystal that really has none."], "caution": "Some of these results are doubtful; see the notes after them.", "structure": {"cell": {"a": 9.514, "b": 13.003, "c": 10.328, "beta": 113.12}, "sites": [["Rb", "4e", 0, 0.3585, 0.25], ["Pb", "4a", 0, 0, 0], ["Mn", "4e", 0, 0.6847, 0.25], ["Br", "4e", 0, 0.1031, 0.25], ["Br", "8f", 0.1284, 0.2097, 0.625], ["Br", "8f", 0.1741, 0.4279, 0.9493]], "relaxed_in": "r²SCAN+U+rVV10 (U = 1.7 eV on Mn)", "starting_structure": "a calculated one from the Alexandria database"}, "values": {"anisotropy_constant_MJ_per_m3": 0.024, "anisotropy_energy_meV_per_magnetic_atom": 0.044, "easy_axis": "[1 0 0.23]", "hard_axis": "[0.18 0 1]", "direction_is_clear_of_the_known_error": false, "orbital_moments_μB": {"spins along [1 0 0.23]": {"Mn": 0.015}, "spins along b": {"Mn": 0.013}}}, "ground_state": {"method": "r²SCAN+U+rVV10", "program": "dft", "energy_above_hull_meV_per_atom": 74, "magnetic_order": "antiferromagnetic"}, "notes_on_the_results": {"notes": ["In the calculated order, spins are opposed in all of the Mn–Mn pairs at 5.74 Å and in all at 7.05 Å. The real crystal's pattern can be another.", "The easiest direction comes out as [1 0 0.23]. Spins along b cost 0.044 meV per magnetic atom more, and along [0.18 0 1], the hardest, 0.135. The barrier between the first two is K = 0.0238 MJ/m³, to within about 0.0169 from the k-points and their smearing. K is too near its error, so which direction is easier isn't settled.", "In meV per magnetic atom, the energy along b less that along [1 0 0.23] is made of +0.048 from spin–orbit coupling in second variation and −0.005 from the dipolar fields between the atoms (without a sample's shape). Half the change in each element's spin–orbit energy is Rb +0.001, Pb −0.006, Mn +0.040, Br +0.011. That splits what two elements cause together equally between them, and would add up to the first part if second order were exact.", "Orbital moments are means over a site's atoms, projected on orthogonalised (Löwdin) atomic orbitals, in second variation, and positive where parallel to the atom's spin.", "The dipolar part is summed over the spin density of the run without spin–orbit coupling. It leaves out each atom's field on itself, taking an atom to be all the points that lie nearest to it. With touching spheres as the atoms, it would be −0.004 meV per magnetic atom, in place of −0.005.", "In its projected form, r²SCAN sees the spin density only along the direction that is being tested, so a tilt of the spins away from that direction has no exchange field.", "The finest k-mesh has 216 points, with a smearing of 0.05 eV. The directions are compared by their free energies at that smearing. The PAW data and the cutoff, of 528 eV, are the defaults of the DFT code."]}, "run_times": {"this_property": ["r²SCAN single point (16 atoms, 3×3×3 k-mesh, spin-polarised): 30 s on 4 vCPUs (Intel Xeon).", "NumPy and SciPy, dipolar sum over the spin density: 20 s on 4 vCPUs (Intel Xeon).", "r²SCAN single point with force-theorem magnetic anisotropy, continued from the converged state (16 atoms, 3×3×3 k-mesh, 6×6×6 k-mesh for the non-self-consistent bands, spin-polarised): 4.9 min on 4 vCPUs (Intel Xeon).", "Together these used 23 vCPU-minutes."]}}